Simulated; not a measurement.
{"formula": "Bi2I4O13", "space_group": "P2_12_12_1", "property": "relaxed structure and ground state", "method": {"name": "PBE", "program": "VASP 6.6.1", "in_general": "The crystal is relaxed with density functional theory in VASP, a plane-wave PAW code, using PBE, a GGA functional, with spin. DFT starts from a learned potential's guess (PET-MAD or PET-OMat) where that lies near the starting structure, and from the starting structure too where the guess goes far. A few collinear magnetic orders are tried wherever a moment survives, and the relaxation keeps the starting symmetry unless such an order lowers it. All this is at 0 K, for perfectly ordered crystals, without zero-point energy, spin–orbit coupling, a Hubbard U or long-range dispersion forces. VASP gives the energies, forces and stresses, and our own optimiser moves the atoms and the cell, with the stress corrected for the finite cutoff.", "caveats": ["Spin–orbit coupling, which is left out, may narrow this gap. In our tests on 266 insulators with bismuth, pooled over methods from PBE and r²SCAN to hybrids and G₀W₀, it took 0.45 eV off the gap in the median, and up to 1.7."]}, "structure": {"cell": {"a": 5.934, "b": 12.524, "c": 17.234}, "sites": [["Bi", "4a", 0.2026, 0.1502, 0.1725], ["Bi", "4a", 0.2328, 0.5152, 0.2038], ["I", "4a", 0.0538, 0.1384, 0.9696], ["I", "4a", 0.108, 0.5503, 0.9247], ["I", "4a", 0.1763, 0.8308, 0.2402], ["I", "4a", 0.2433, 0.8321, 0.9056], ["O", "4a", 0.0221, 0.072, 0.3945], ["O", "4a", 0.0512, 0.507, 0.5593], ["O", "4a", 0.0447, 0.6301, 0.4266], ["O", "4a", 0.0565, 0.172, 0.5589], ["O", "4a", 0.0678, 0.535, 0.8186], ["O", "4a", 0.1049, 0.9501, 0.5518], ["O", "4a", 0.0901, 0.3328, 0.2003], ["O", "4a", 0.0954, 0.8481, 0.8118], ["O", "4a", 0.1035, 0.292, 0.3857], ["O", "4a", 0.0793, 0.9847, 0.2231], ["O", "4a", 0.1196, 0.1474, 0.8171], ["O", "4a", 0.1335, 0.6697, 0.2651], ["O", "4a", 0.1847, 0.721, 0.5594]], "relaxed_in": "PBE", "starting_structure": "a measured one from the Crystallography Open Database", "before_relaxation": {"space_group": "P2_12_12_1", "cell": {"a": 5.683, "b": 12.394, "c": 16.849}, "sites": [["Bi", "4a", 0.216, 0.1559, 0.175], ["Bi", "4a", 0.2277, 0.5123, 0.2027], ["I", "4a", 0.0604, 0.1405, 0.97], ["I", "4a", 0.1202, 0.547, 0.9276], ["I", "4a", 0.1887, 0.8279, 0.2353], ["I", "4a", 0.236, 0.8325, 0.9115], ["O", "4a", 0.0286, 0.0683, 0.3987], ["O", "4a", 0.0369, 0.5066, 0.5579], ["O", "4a", 0.0416, 0.632, 0.4238], ["O", "4a", 0.0634, 0.1642, 0.5576], ["O", "4a", 0.0818, 0.537, 0.8196], ["O", "4a", 0.0861, 0.9418, 0.5498], ["O", "4a", 0.0867, 0.3312, 0.2025], ["O", "4a", 0.0867, 0.8439, 0.8164], ["O", "4a", 0.0963, 0.2881, 0.3918], ["O", "4a", 0.0968, 0.9816, 0.2249], ["O", "4a", 0.1012, 0.1552, 0.8149], ["O", "4a", 0.1296, 0.6646, 0.2623], ["O", "4a", 0.1964, 0.7158, 0.5593]]}}, "values": {"volume_Å3_per_atom": 16.85, "density_g_per_cm3": 5.88, "formation_energy_eV_per_atom": -0.586, "band_gap_eV": 3.2, "least_direct_gap_eV": 3.2, "magnetic_order": "none"}, "measured": ["Measured at 163 K: a = 5.683 Å, b = 12.394 Å and c = 16.849 Å (Cao et al., Inorganic Chemistry, 2011; COD 4327180). The relaxed volume is 7.9% larger. In the measured cell, the relaxed fractional coordinates put every atom within 0.16 Å of its measured place."], "notes_on_the_results": {"notes": ["Relaxed Bi₂I₄O₁₃: space group P2_12_12_1, 76 atoms in the primitive cell, 16.85 Å³ per atom, 5.88 g/cm³", "Neighbours: Bi1 has 7 O at 2.26 to 2.68 Å [1 more O at 3.18 Å]. Bi2 has 7 O (5 at 2.27 to 2.44 and 2 at 2.76 to 2.81 Å) [1 more O at 3.09 Å]. I1, I2 and I4 have 3 O at 1.82 to 1.89 Å [IO₃ trigonal pyramid]. I3 has 4 O at 1.82 to 2.08 Å. O1, O3 and O5 have 1 I at 1.85 to 1.89 Å and 1 Bi at 2.26 to 2.39 Å (I–O–Bi 121 to 141°). O2, O6 and O13 have 1 I at 1.82 to 1.83 Å and 1 Bi at 2.62 to 2.81 Å (I–O–Bi 116 to 139°). O4, O9 and O11 have 1 I at 1.82 to 1.83 Å. O7, O10 and O12 have 1 I at 1.88 to 2.08 Å and 2 Bi at 2.27 to 2.44 Å. O8 has 1 I at 1.85 Å and 2 Bi at 2.68 and 2.76 Å. The shortest Bi–Bi distance is 3.75 Å.", "Formation energy: −0.586 eV per atom, from rhombohedral Bi (space group R-3m), solid I₂ (space group Cmce) and O₂ molecules.", "Magnetism: no moments survive from a start with parallel spins.", "Band gap (PBE): 3.20 eV, direct, at Γ. The conduction bands are as low at a point near k = (0, 0, 0.33), to within 0.01 eV. Spin–orbit coupling, which is left out, may narrow this gap. In our tests on 266 insulators with bismuth, pooled over methods from PBE and r²SCAN to hybrids and G₀W₀, it took 0.45 eV off the gap in the median, and up to 1.7. Here k is in the reciprocal axes of the conventional cell."]}, "run_times": {"this_calculation": ["The learned potential PET-MAD, first guess at the structure, which DFT may not use (76 atoms): 23 s on 4 vCPUs (AMD EPYC).", "VASP, PBE single point (76 atoms, 6 k-points, spin-polarised, light settings): 12 min on 32 vCPUs (AMD EPYC).", "The learned potential PET-OMat, finite-difference Hessian to precondition DFT's relaxation, 2 runs (76 atoms): 41 to 50 s each on 4 vCPUs.", "VASP, PBE relaxation, 2 runs (76 atoms): 51 min (6 k-points, 7 steps) and 70 min (16 k-points, 3 steps) on 32 vCPUs (AMD EPYC).", "VASP, PBE single point with band energies (76 atoms, 8 k-points, bands at 54 k-points): 99 min on 32 vCPUs (AMD EPYC).", "Together these used 124 vCPU-hours."]}}